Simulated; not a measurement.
{"formula": "CoRh5Ir6", "space_group": "Immm", "property": "altermagnetism and spin splitting", "method": {"name": "r²SCAN", "program": "dft", "known_error": "Its classing of a given order agreed with a second analysis for all 137 antiferromagnets in our tests, so it is as sure as the calculated order and structure."}, "notes": ["The values leave out spin–orbit coupling.", "The remaining notes are on the crystal's structure and ground state.", "r²SCAN puts the magnetic metals Cr, Fe and Co too low in energy beside many of their compounds, so one that has been made can seem unstable, most of all where that element is among its competing phases.", "r²SCAN can give a metal moments that are too large, or that the real one lacks, and can choose the wrong order."], "caution": "The crystal's structure or ground state is in some doubt; see the notes after the results.", "structure": {"cell": {"a": 3.806, "b": 7.605, "c": 11.418}, "sites": [["Co", "2a", 0, 0, 0], ["Rh", "2d", 0.5, 0, 0.5], ["Rh", "4i", 0, 0, 0.3336], ["Rh", "4j", 0.5, 0, 0.1652], ["Ir", "4h", 0, 0.253, 0.5], ["Ir", "8l", 0, 0.2481, 0.1659]], "relaxed_in": "r²SCAN", "starting_structure": "a calculated one from the Alexandria database"}, "values": {"is_altermagnet": false, "largest_spin_moment_within_a_sphere_μB": 2.06}, "ground_state": {"method": "r²SCAN", "program": "dft", "energy_above_hull_meV_per_atom": 32, "magnetic_order": "antiferromagnetic", "kind_of_order_is_decided_in_this_method": false}, "notes_on_the_results": {"notes": ["In the calculated order, spins are parallel out to 3.81 Å, and opposed in all of the Co–Co pairs at 7.12 Å and in none at 7.61 Å. The real crystal's pattern can be another.", "It isn't an altermagnet, since a translation takes one spin's atoms to the other's, which makes the two spins' bands the same at every k-point. None of the orders that were searched is one.", "The remaining notes are on the crystal's structure and ground state.", "The magnetic order is undecided, since the lowest states are too close to rank with confidence."]}}